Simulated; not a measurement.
{"formula": "BaLaReN4", "space_group": "P2_1/m", "property": "Bader charges", "method": {"name": "r²SCAN, with Bader's analysis of the density", "program": "our DFT code", "known_error": "In our tests on over 100 crystals, our DFT code's and VASP's mean charges of an element differed by 0.01 e in the median, and by about 0.3 e at most, in perchlorates, where our DFT code's match a calculation with all the electrons."}, "notes": ["Sites are numbered by element in the order of the structure's list, and are given only where an element's atoms differ by 0.05 e or more.", "A Bader charge is not an oxidation state: in a salt it's usually smaller, and in an alloy it also counts how the atoms share the space.", "Our own script averages the atoms' charges, and gives any maximum of the density on a bond between two like atoms of a non-metal or metalloid to those atoms.", "The values leave out spin–orbit coupling.", "The remaining notes are on the crystal's structure and ground state.", "The gap in r²SCAN is typically 20 to 30% too narrow, by our tests."], "values": {"mean_charges_e": {"Ba": 1.54, "La": 1.97, "Re": 2.16, "N": -1.42}, "charges_of_unlike_sites_e": {"N1": -1.35, "N2": -1.44, "N3": -1.43}, "mean_basin_volumes_Å3": {"Ba": 26.8, "La": 19.8, "Re": 12.3, "N": 18.3}}, "structure": {"cell": {"a": 6.213, "b": 5.959, "c": 7.467, "beta": 107.06}, "sites": [["Ba", "2e", 0.2129, 0.25, 0.4271], ["La", "2e", 0.2839, 0.25, 0.9492], ["Re", "2e", 0.7441, 0.25, 0.821], ["N", "2e", 0.9244, 0.25, 0.0574], ["N", "2e", 0.9282, 0.25, 0.6716], ["N", "4f", 0.4432, 0.5088, 0.2147]], "relaxed_in": "r²SCAN", "starting_structure": "a calculated one from the Alexandria database"}, "ground_state": {"method": "r²SCAN", "program": "our DFT code", "energy_above_hull_meV_per_atom": 0, "magnetic_order": "none"}, "run_times": {"this_property": ["Our DFT code, r²SCAN single point with Bader charges (14 atoms, 160 k-points): 12 s on 16 vCPUs (Intel Xeon)."]}}